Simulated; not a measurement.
{"formula": "Li3Ho3ZrS8", "space_group": "R-3m", "property": "orbital make-up of the electronic states", "method": {"name": "r²SCAN, with Löwdin's projections of the states", "program": "our DFT code", "known_error": "In our tests on 61 crystals, our DFT code and VASP agreed within 0.05 eV on a centre and 1 point on a share nine times in ten, but another choice of orbitals often changes a share by 10 to 60% of itself, and typically moves a centre by 0.1 eV, or by 0.3 for an early metal's d and 0.7 for a metal's p."}, "notes": ["Our DFT code projects the states on free atoms' orbitals, made orthogonal by Löwdin's method, and our own script averages over energy, so counts and shares are approximate.", "A shell's centre is the mean energy of the middle 80% of its filled states, over all its element's atoms, and its marks are the means around their 10% and 90% points. Its count includes its share of the bonds, so a formally empty shell has one too.", "Energies are from the valence-band top, and states are counted down to −17 eV. A shell may have gaps between its marks, so its centre is a mean and needn't be a level. Weight in a distant band can pull a mark far out, and the centre too.", "The shares of the highest filled and the lowest empty state are means over any states that are degenerate with them. Those within 0.3 eV can differ, since a flatter band nearby can outweigh that state.", "The rest of the states lies in shells that aren't named, such as most elements' outer s, or in no orbital, as between the atoms. Most metals' empty p shells aren't projected on, so their neighbours' counts and shares take in part of that weight.", "The d shell of Ho is wide enough to take in part of the neighbours' states, so its weight in the filled states can be too high.", "The remaining notes are on the crystal's structure and ground state.", "Ho is calculated as trivalent, with its 4f electrons held in the core, so their moment and levels are left out. Its PAW file is pslibrary's, regenerated with an added f projector that was set by agreement with VASP.", "The gap in r²SCAN is typically 20 to 30% too narrow, by our tests."], "values": {"filled_shells": {"Ho 5d": {"electrons_per_atom": 1.8, "centre_eV": null, "lower_mark_eV": null, "upper_mark_eV": -1.2}, "Zr 4d": {"electrons_per_atom": 2.5, "centre_eV": null, "lower_mark_eV": null, "upper_mark_eV": -1.6}, "S 3p": {"electrons_per_atom": 4.8, "centre_eV": -1.9, "lower_mark_eV": -3.3, "upper_mark_eV": -0.7}}, "shares_within_0.3_eV_of_the_valence_band_top_percent": {"S 3p": 96, "Ho 5d": 1, "the rest": 2}, "shares_within_0.3_eV_of_the_conduction_band_bottom_percent": {"Zr 4d": 45, "Ho 5d": 34, "S 3p": 13, "the rest": 8}, "shares_of_the_highest_filled_state_percent": {"S 3p": 98, "the rest": 2}, "shares_of_the_lowest_empty_state_percent": {"Zr 4d": 41, "Ho 5d": 40, "S 3p": 12, "the rest": 7}}, "structure": {"cell": {"a": 7.718, "c": 18.43}, "sites": [["Li", "9d", 0.5, 0, 0.5], ["Ho", "9e", 0.5, 0, 0], ["Zr", "3a", 0, 0, 0], ["S", "6c", 0, 0, 0.2503], ["S", "18h", 0.1588, 0.8412, 0.08]], "relaxed_in": "r²SCAN", "starting_structure": "a calculated one from the Alexandria database"}, "ground_state": {"method": "r²SCAN", "program": "our DFT code", "energy_above_hull_meV_per_atom": 0, "magnetic_order_without_4f_moments": "none"}, "notes_on_the_results": {"notes": ["Part of Ho 5d lies far down, among the s bands, which pull its lower mark down to −11.6 eV, and can pull its centre too, which comes out at −3.41 eV, so neither is given as a value.", "Part of Zr 4d lies far down, among the s bands, which pull its lower mark down to −9.5 eV, and can pull its centre too, which comes out at −3.03 eV, so neither is given as a value."]}, "run_times": {"this_property": ["Our DFT code, r²SCAN single point with density of states (15 atoms, 4×4×4 k-mesh, 9×9×9 k-mesh for the density of states): 19 s on 16 vCPUs (Intel Xeon)."]}}